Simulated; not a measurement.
{"formula": "BaNbF7", "space_group": "P2_1/m", "property": "Seebeck coefficient against doping and temperature", "of": {"carriers": "holes"}, "method": {"name": "Boltzmann equation at a constant relaxation time, on r²SCAN's bands with spin–orbit coupling", "program": "The DFT code and BoltzTraP2 26.3.1", "known_error": "In our only tests with gaps over 1 eV in r²SCAN, on three oxides and TiCoSb, whose gaps reach 2.2 eV, it fell short of all 14 measured coefficients, typically by a third."}, "notes": ["BoltzTraP2 interpolated the bands from 53 k-points that symmetry leaves distinct, and misses further points near the edges by about 1 meV.", "Each mass is that of one parabolic band with as many holes and the same conductivity or Seebeck coefficient.", "The values without an axis are for grains of all orientations side by side. In so low a symmetry the axes are the conductivity's principal ones, which are found anew at each doping and temperature.", "While one sign of carrier conducts, the coefficient depends on how the relaxation time changes with energy, and not on its length. The second set of values has scattering in proportion to the density of states, which in doped crystals missed measurements by more, nearly always falling short, and sometimes had the wrong sign.", "Doping only moves the Fermi level in the static crystal's bands, which is crude at 10²¹ per cm³. Phonon drag and polarons are left out, and whether the crystal can be so doped or so heated isn't calculated.", "The remaining notes are on the crystal's structure and ground state.", "The gap of a halide in r²SCAN is typically 25 to 35% too narrow, by our tests."], "caution": "Some of these results are doubtful; see the notes after them.", "structure": {"cell": {"a": 4.989, "b": 7.508, "c": 7.003, "beta": 94.12}, "sites": [["Ba", "2e", 0.0343, 0.25, 0.313], ["Nb", "2e", 0.4566, 0.25, 0.7832], ["F", "2e", 0.1582, 0.25, 0.9426], ["F", "2e", 0.5787, 0.25, 0.5182], ["F", "2e", 0.6254, 0.25, 0.0447], ["F", "4f", 0.1967, 0.0797, 0.6466], ["F", "4f", 0.3336, 0.5364, 0.2112]], "relaxed_in": "r²SCAN", "starting_structure": "a guess, made by putting other elements into a known structure and scaling its cell"}, "values": {"net_doping_per_cm3": [1e+18, 1e+19, 1e+20, 1e+21], "seebeck_coefficient_microvolt_per_K": {"300 K": [756, 557, 361, 180], "600 K": [837, 639, 441, 245], "900 K": [871, 672, 474, 276]}, "seebeck_coefficient_with_scattering_by_density_of_states_microvolt_per_K": {"300 K": [672, 474, 279, 106], "600 K": [779, 580, 383, 191], "900 K": [832, 634, 436, 240]}, "seebeck_coefficient_by_axis_microvolt_per_K": {"best conducting": {"300 K": [744, 546, 350, 166], "600 K": [821, 622, 424, 228], "900 K": [859, 660, 462, 264]}, "second": {"300 K": [772, 574, 380, 214], "600 K": [868, 670, 472, 274], "900 K": [888, 689, 491, 291]}, "third": {"300 K": [761, 563, 364, 162], "600 K": [820, 621, 423, 228], "900 K": [863, 664, 466, 269]}}, "conductivity_over_relaxation_time_1e18_per_ohm_m_s": {"300 K": [0.0031, 0.031, 0.31, 2.7], "600 K": [0.002, 0.02, 0.19, 1.8], "900 K": [0.0014, 0.014, 0.14, 1.3]}, "conductivity_over_relaxation_time_by_axis_1e18_per_ohm_m_s": {"best conducting": {"300 K": [0.0049, 0.049, 0.48, 4.2], "600 K": [0.0027, 0.027, 0.27, 2.5], "900 K": [0.0018, 0.018, 0.18, 1.7]}, "second": {"300 K": [0.0026, 0.026, 0.25, 2.4], "600 K": [0.0021, 0.021, 0.21, 2.0], "900 K": [0.0016, 0.016, 0.16, 1.6]}, "third": {"300 K": [0.0019, 0.019, 0.18, 1.6], "600 K": [0.001, 0.01, 0.1, 0.93], "900 K": [0.00068, 0.0068, 0.068, 0.64]}}, "fermi_level_below_the_valence_band_top_eV": {"300 K": [-0.16, -0.1, -0.04, 0.03], "600 K": [-0.4, -0.28, -0.16, -0.03], "900 K": [-0.65, -0.47, -0.29, -0.11]}, "conductivity_mass_in_electron_masses": {"300 K": [9.0, 9.0, 9.2, 10], "600 K": [14, 14, 15, 15], "900 K": [21, 21, 21, 22]}, "seebeck_mass_in_electron_masses": {"300 K": [7.6, 7.6, 7.7, 8.0], "600 K": [7.2, 7.2, 7.2, 7.0], "900 K": [6.2, 6.2, 6.2, 6.0]}, "highest_power_factor_over_relaxation_time_1e10_W_per_m_K2_s": {"300 K": 8.8, "600 K": 11, "900 K": 9.8}, "doping_at_that_power_factor_per_cm3": {"300 K": 1e+21, "600 K": 1e+21, "900 K": 1e+21}, "seebeck_coefficient_at_that_power_factor_microvolt_per_K": {"300 K": 180, "600 K": 245, "900 K": 276}, "gap_of_these_bands_eV": 5.43}, "ground_state": {"method": "r²SCAN", "program": "dft", "energy_above_hull_meV_per_atom": 8, "magnetic_order": "none"}, "notes_on_the_results": {"notes": ["The holes are so heavy that they may hop rather than move in bands, which the calculation assumes.", "The bands have a gap of 5.43 eV, against a gap of 5.44 eV without spin–orbit coupling.", "Within 0.3 eV of their top, the valence bands have maxima at Γ (one valley), at the zone-boundary point k = (0, 0.5, 0) (one valley, 0.08 eV lower), at Γ (one valley, 0.13 eV lower), at the zone-boundary point k = (0, 0, 0.5) (one valley, 0.17 eV lower) and further off at other points. Here k is in the reciprocal axes of the conventional cell. Valleys with a barrier of under 15 meV between them count as one.", "The highest power factor is sought among the dopings of 10¹⁷ to 10²¹ per cm³ that give the coefficient the carriers' own sign, and leave the Fermi level within 0.5 eV of the gap. At 300, 600 and 900 K it is still rising at one of those limits.", "The remaining notes are on the crystal's structure and ground state.", "The crystal lies 8 meV per atom above another structure of this formula, one built by analogy with a form of BaTaF₇, in space group Pa-3."]}, "run_times": {"this_property": ["r²SCAN+SOC single point with band energies, 2 runs (18 atoms, 45 k-points): 19 s (bands at 40 k-points) and 23 s (bands at 53 k-points) on 16 vCPUs (Intel Xeon).", "BoltzTraP2, band interpolation and Boltzmann transport (18 atoms, 20 bands, 53 irreducible k-points): 5 s on 4 vCPUs (AMD EPYC).", "BoltzTraP2, band interpolation and search for valleys (18 atoms, 20 bands, 53 irreducible k-points): 3 s on 4 vCPUs (AMD EPYC).", "Together these used 12 vCPU-minutes."]}}